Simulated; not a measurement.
{"formula": "ZnIn2TeSe3", "space_group": "P1", "property": "Seebeck coefficient against doping and temperature", "of": {"carriers": "holes"}, "method": {"name": "Boltzmann equation at a constant relaxation time, on HSE06's bands with spin–orbit coupling, as our own script fitted them to its levels and r²SCAN's", "program": "The DFT code and BoltzTraP2 26.3.1", "known_error": "In our only tests with gaps over 1 eV in r²SCAN, on three oxides and TiCoSb, whose gaps reach 2.2 eV, it fell short of all 14 measured coefficients, typically by a third."}, "notes": ["BoltzTraP2 interpolated the bands from 407 k-points that symmetry leaves distinct, and misses further points near the edges by about 1 meV.", "Each mass is that of one parabolic band with as many holes and the same conductivity or Seebeck coefficient.", "The values without an axis are for grains of all orientations side by side. In so low a symmetry the axes are the conductivity's principal ones, which are found anew at each doping and temperature.", "While one sign of carrier conducts, the coefficient depends on how the relaxation time changes with energy, and not on its length. The second set of values has scattering in proportion to the density of states, which in doped crystals missed measurements by more, nearly always falling short, and sometimes had the wrong sign.", "Doping only moves the Fermi level in the static crystal's bands, which is crude at 10²¹ per cm³. Phonon drag and polarons are left out, and whether the crystal can be so doped or so heated isn't calculated.", "The remaining notes are on the crystal's structure and ground state.", "The gap in r²SCAN+rVV10 is typically 20 to 30% too narrow, by our tests."], "caution": "Some of these results are doubtful; see the notes after them.", "structure": {"cell": {"a": 5.817, "b": 5.836, "c": 7.105, "alpha": 113.3, "beta": 113.18, "gamma": 90.82}, "sites": [["Zn", "1a", 0, 0, 0], ["In", "1a", 0.2588, 0.7745, 0.5139], ["In", "1a", 0.4881, 0.5154, 0.0026], ["Te", "1a", 0.8619, 0.3536, 0.2822], ["Se", "1a", 0.0892, 0.1414, 0.7466], ["Se", "1a", 0.385, 0.9214, 0.26], ["Se", "1a", 0.6464, 0.6243, 0.7455]], "relaxed_in": "r²SCAN+rVV10", "starting_structure": "a calculated one from the Open Quantum Materials Database"}, "values": {"net_doping_per_cm3": [1e+18, 1e+19, 1e+20, 1e+21], "seebeck_coefficient_microvolt_per_K": {"300 K": [408, 222, 90, 41], "600 K": [532, 337, 170, 77], "900 K": [614, 418, 236, 107]}, "seebeck_coefficient_with_scattering_by_density_of_states_microvolt_per_K": {"300 K": [328, 146, 30, 8], "600 K": [437, 244, 81, 13], "900 K": [508, 312, 132, 24]}, "seebeck_coefficient_by_axis_microvolt_per_K": {"best conducting": {"300 K": [407, 220, 85, 35], "600 K": [523, 329, 160, 68], "900 K": [600, 404, 222, 96]}, "second": {"300 K": [414, 231, 106, 47], "600 K": [556, 362, 196, 88], "900 K": [644, 447, 264, 121]}, "third": {"300 K": [409, 225, 100, 55], "600 K": [551, 358, 196, 97], "900 K": [647, 451, 270, 131]}}, "conductivity_over_relaxation_time_1e18_per_ohm_m_s": {"300 K": [0.074, 0.7, 5.3, 32], "600 K": [0.056, 0.54, 4.7, 31], "900 K": [0.044, 0.44, 4.1, 29]}, "conductivity_over_relaxation_time_by_axis_1e18_per_ohm_m_s": {"best conducting": {"300 K": [0.17, 1.6, 12, 59], "600 K": [0.12, 1.2, 10, 57], "900 K": [0.093, 0.92, 8.3, 53]}, "second": {"300 K": [0.033, 0.32, 2.7, 24], "600 K": [0.028, 0.28, 2.6, 23], "900 K": [0.026, 0.26, 2.5, 22]}, "third": {"300 K": [0.02, 0.18, 1.5, 14], "600 K": [0.016, 0.16, 1.4, 14], "900 K": [0.014, 0.14, 1.4, 13]}}, "undoped_seebeck_coefficient_microvolt_per_K": {"900 K": -480}, "undoped_seebeck_coefficient_with_scattering_by_density_of_states_microvolt_per_K": {"900 K": -848}, "undoped_seebeck_coefficient_by_axis_microvolt_per_K": {"best conducting": {"900 K": -233}, "second": {"900 K": -723}, "third": {"900 K": -659}}, "undoped_conductivity_over_relaxation_time_1e18_per_ohm_m_s": {"900 K": 0.00025}, "undoped_conductivity_over_relaxation_time_by_axis_1e18_per_ohm_m_s": {"best conducting": {"900 K": 0.00035}, "second": {"900 K": 0.00021}, "third": {"900 K": 0.00019}}, "undoped_carriers_of_each_sign_per_cm3": {"900 K": 1300000000000000.0}, "fermi_level_below_the_valence_band_top_eV": {"300 K": [-0.06, 0.01, 0.12, 0.35], "600 K": [-0.18, -0.06, 0.08, 0.33], "900 K": [-0.34, -0.16, 0.03, 0.31]}, "conductivity_mass_in_electron_masses": {"300 K": [0.38, 0.4, 0.53, 0.87], "600 K": [0.51, 0.52, 0.6, 0.9], "900 K": [0.63, 0.64, 0.69, 0.97]}, "seebeck_mass_in_electron_masses": {"300 K": [0.51, 0.54, 0.68, 1.4], "600 K": [0.67, 0.69, 0.8, 1.3], "900 K": [0.85, 0.86, 0.94, 1.3]}, "highest_power_factor_over_relaxation_time_1e10_W_per_m_K2_s": {"300 K": 5.5, "600 K": 19, "900 K": 34}, "doping_at_that_power_factor_per_cm3": {"300 K": 1e+21, "600 K": 1e+21, "900 K": 8e+20}, "seebeck_coefficient_at_that_power_factor_microvolt_per_K": {"300 K": 41, "600 K": 79, "900 K": 116}, "with_a_coefficient_of_at_least_100_microvolt_per_K": {"highest_power_factor_over_relaxation_time_1e10_W_per_m_K2_s": {"300 K": 4.4, "600 K": 17}, "doping_at_that_power_factor_per_cm3": {"300 K": 6e+19, "600 K": 5e+20}, "seebeck_coefficient_at_that_power_factor_microvolt_per_K": {"300 K": 113, "600 K": 100}}, "gap_of_these_bands_eV": 1.55}, "ground_state": {"method": "r²SCAN+rVV10", "program": "dft", "energy_above_hull_meV_per_atom": 9, "magnetic_order": "none"}, "notes_on_the_results": {"notes": ["The bands are r²SCAN's, corrected by a fit to HSE06's own levels at 44 k-points. Near the edges the fit misses a point that is left out of it by about 1 meV, on average.", "The bands have a gap of 1.55 eV, against a gap of 1.18 eV in r²SCAN with spin–orbit coupling.", "Within 0.3 eV of their top, the valence bands have maxima at Γ (one valley) and at Γ (one valley, 0.26 eV lower).", "The undoped values hang on the gap, and the coefficient above all on the assumption that electrons and holes have the same relaxation time. At 900 K they hold only for a perfect crystal, since a real one's defects can outnumber so few carriers. At 900 K the coefficient can be tens of μV/K off, since the sums count no state over 18 kT from the Fermi level. At 300 and 600 K the gap is too wide for the sums to give them.", "The highest power factor is sought among the dopings of 10¹⁷ to 10²¹ per cm³ that give the coefficient the carriers' own sign, and leave the Fermi level within 0.5 eV of the gap. At 300 K it is still rising at one of those limits. At 300 and 600 K its coefficient is under 100 μV/K in size, so the carriers' own conduction of heat would leave a poor thermoelectric."]}, "run_times": {"this_property": ["r²SCAN single point (7 atoms, 4×4×4 k-mesh): 17 s on 4 vCPUs (AMD EPYC).", "r²SCAN single point (7 atoms, 240 k-points): 18 s on 16 vCPUs (AMD EPYC).", "r²SCAN single point with band energies (7 atoms, 4×4×4 k-mesh, bands at 196 k-points): 18 s on 16 vCPUs (AMD EPYC).", "r²SCAN single point with band energies (7 atoms, 4×4×4 k-mesh, bands at 7 k-points): 17 s on 4 vCPUs (AMD EPYC).", "r²SCAN+SOC single point with band energies, 6 runs (7 atoms, 4×4×4 k-mesh): from 16 s (bands at 14 k-points) to 42 s (bands at 122 k-points) on 16 vCPUs (AMD EPYC), summing to 2.8 min.", "Gaussian-process model of a hybrid's correction to the bands, 3 runs: 2 s each on 4 vCPUs (AMD EPYC), summing to 6 s.", "HSE06+SOC single point with band energies, 2 runs (7 atoms, 3×3×3 k-mesh, light settings): 1.9 min (bands at 12 k-points) and 3.3 min (bands at 18 k-points) on 16 vCPUs (AMD EPYC).", "BoltzTraP2, band interpolation and Boltzmann transport (7 atoms, 10 bands, 407 irreducible k-points): 9 s on 4 vCPUs (AMD EPYC).", "BoltzTraP2, band interpolation and search for valleys (7 atoms, 10 bands, 407 irreducible k-points): 6 s on 4 vCPUs (AMD EPYC).", "Together these used 2.4 vCPU-hours."]}}